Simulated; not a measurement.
{"formula": "RbCd13", "space_group": "Fm-3c", "property": "relaxed structure and formation energy", "method": {"name": "r²SCAN", "program": "dft", "known_error": "On alloys and other crystals with few anions or none in our tests, it missed measured formation enthalpies by 0.05 eV per atom and volumes by 1.5% on average. Its competing phases and elements may have used any of our builds. Put on one zero, their energies agreed within 0.13 meV per atom in nine of ten, but about one magnetic run in fifty ended in another state."}, "notes": ["A learned potential took the relaxation's first steps, and DFT finished it. No distortion of lower symmetry was looked for, except any that an order of spins or orbitals brings, so the crystal may be unstable against one.", "The hull is built from a list of measured and predicted phases of these elements, in the same method. Most of those were relaxed by a learned potential and then loosely by DFT, which in a few left the potential's cell as it was.", "The states at the Fermi level are averaged over about 0.1 eV.", "A label such as Cd1 counts that element's sites, in the structure's order.", "The formation energy is relative to bcc Rb and hcp Cd.", "Our list of phases has no other structure of this formula, so none was compared."], "values": {"formation_energy_eV_per_atom": -0.09, "energy_above_hull_meV_per_atom": 0, "cohesive_energy_eV_per_atom": 1.14, "band_gap_eV": 0.0, "states_at_fermi_level_per_eV_per_atom": 0.17, "unenhanced_sommerfeld_coefficient_mJ_per_K2_per_mol_of_atoms": 0.41, "density_g_per_cm3": 7.69, "volume_Å3_per_atom": 23.87, "magnetic_order": "none", "dimensions_of_bonding": 3, "is_polar": false, "nearest_neighbours_Å": {"Cd–Cd": 2.88, "Rb–Cd": 4.02}, "neighbours": {"Rb": "24 Cd at 4.02 Å", "Cd1": "12 Cd at 3.01 Å [icosahedron]", "Cd2": "10 Cd at 2.88 to 3.35 Å and 2 Rb at 4.02 Å"}, "lowest_mixture_of_other_formulas": [{"formula": "RbCd11", "space_group": "I4_1/amd", "share_of_atoms": 0.857, "formation_energy_eV_per_atom": -0.08, "structure_is_from": "Alexandria"}, {"formula": "Cd", "share_of_atoms": 0.143}], "energy_above_that_mixture_meV_per_atom": -21}, "structure": {"cell": {"a": 13.879}, "sites": [["Rb", "8a", 0.25, 0.25, 0.25], ["Cd", "8b", 0, 0, 0], ["Cd", "96i", 0, 0.1208, 0.1802]], "relaxed_in": "r²SCAN", "before_relaxation": {"source": "a calculated one from the Materials Project", "space_group": "Fm-3c", "cell": {"a": 13.9}, "sites": [["Rb", "8a", 0.25, 0.25, 0.25], ["Cd", "8b", 0, 0, 0], ["Cd", "96i", 0, 0.121, 0.1802]]}}, "notes_on_the_results": {"notes": ["The relaxed crystal is itself among the listed phases, one from the Materials Project, and the Materials Project or the COD lists a sample in its space group.", "No lower state came from starting with parallel spins."]}, "run_times": {"relaxation_and_ground_state": ["r²SCAN single point, 2 runs (28 atoms): 11 s (4×4×4 k-mesh, light settings) and 12 s (16 k-points, spin-polarised) on 4 vCPUs (AMD EPYC).", "r²SCAN single point, 3 runs (28 atoms): from 10 s (5×5×5 k-mesh) to 17 s (4×4×4 k-mesh, spin-polarised, light settings) on 16 vCPUs (Intel Xeon), summing to 41 s.", "r²SCAN relaxation (28 atoms, 4×4×4 k-mesh, 4 steps): 18 s on 16 vCPUs (Intel Xeon).", "r²SCAN single point with band energies (28 atoms, 4×4×4 k-mesh, bands at 32 k-points): 42 s on 16 vCPUs (Intel Xeon).", "Together these used 28 vCPU-minutes."]}}